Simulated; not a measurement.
{"formula": "NbMnGaC", "space_group": "P-3m1", "property": "relaxed structure and formation energy", "method": {"name": "r²SCAN", "program": "dft", "known_error": "On magnetic metals in our tests, it missed measured formation enthalpies by 0.08 eV per atom and volumes by 2% on average. Its competing phases and elements may have used any of our builds. Put on one zero, their energies agreed within 0.13 meV per atom in nine of ten, but about one magnetic run in fifty ended in another state."}, "notes": ["A learned potential took the relaxation's first steps, and DFT finished it. No distortion of lower symmetry was looked for, except any that an order of spins or orbitals brings, so the crystal may be unstable against one.", "The hull is built from a list of measured and predicted phases of these elements, in the same method. Most of those were relaxed by a learned potential and then loosely by DFT, which in a few left the potential's cell as it was.", "In our tests the cohesive energies of 22 transition metals missed by 0.4 eV per atom on average, and a compound carries its elements' errors in proportion.", "The states at the Fermi level are averaged over about 0.1 eV.", "A label such as C1 counts that element's sites, in the structure's order.", "Our list of phases has no other structure of this formula, so none was compared.", "r²SCAN can give a metal moments that are too large, or that the real one lacks, and can choose the wrong order."], "structure": {"cell": {"a": 3.04, "c": 13.009}, "sites": [["Nb", "2d", "1/3", "2/3", 0.0974], ["Mn", "2d", "1/3", "2/3", 0.4235], ["Ga", "2d", "1/3", "2/3", 0.7327], ["C", "1a", 0, 0, 0], ["C", "1b", 0, 0, 0.5]], "relaxed_in": "r²SCAN", "before_relaxation": {"source": "a calculated one from the Open Quantum Materials Database", "space_group": "P-3m1", "cell": {"a": 3.056, "c": 12.982}, "sites": [["Nb", "2d", "1/3", "2/3", 0.0973], ["Mn", "2d", "1/3", "2/3", 0.4256], ["Ga", "2d", "1/3", "2/3", 0.7307], ["C", "1a", 0, 0, 0], ["C", "1b", 0, 0, 0.5]]}}, "values": {"formation_energy_eV_per_atom": -0.354, "energy_above_hull_meV_per_atom": 85, "cohesive_energy_eV_per_atom": 5.38, "band_gap_eV": 0.0, "states_at_fermi_level_per_eV_per_atom": 0.4, "unenhanced_sommerfeld_coefficient_mJ_per_K2_per_mol_of_atoms": 0.95, "density_g_per_cm3": 7.33, "volume_Å3_per_atom": 13.01, "magnetic_order": "ferromagnetic", "kind_of_order_is_decided_in_this_method": true, "net_moment_μB_per_formula_unit": 2.47, "dimensions_of_bonding": 3, "is_polar": false, "nearest_neighbours_Å": {"Mn–C": 2.02, "Nb–C": 2.16, "Mn–Ga": 2.69}, "neighbours": {"Nb": "3 C at 2.16 Å, 3 Ga at 2.82 Å and 9 Nb (6 at 3.04 and 3 at 3.08 Å)", "Mn": "3 C at 2.02 Å, 9 Mn (3 at 2.65 and 6 at 3.04 Å) and 3 Ga at 2.69 Å", "Ga": "3 Mn at 2.69 Å, 3 Nb at 2.82 Å and 6 Ga at 3.04 Å [anticuboctahedron]", "C1": "6 Nb at 2.16 Å [CNb₆ octahedron]", "C2": "6 Mn at 2.02 Å [CMn₆ octahedron, angles 82 to 98°]"}, "lowest_mixture_of_other_formulas": [{"formula": "MnGa", "space_group": "P4/mmm", "share_of_atoms": 0.5, "formation_energy_eV_per_atom": -0.236, "structure_is_from": "the Materials Project"}, {"formula": "Nb6C5", "space_group": "P3_112", "share_of_atoms": 0.458, "formation_energy_eV_per_atom": -0.702, "structure_is_by_analogy": true}, {"formula": "C", "share_of_atoms": 0.042}], "energy_above_that_mixture_meV_per_atom": 85}, "notes_on_the_results": {"notes": ["Through its 3 C, Nb shares edges with 3 Nb, and corners with 9 Nb (Nb–C–Nb 89 to 180°). Through its 3 C, Mn shares edges with 3 Mn, and corners with 9 Mn (Mn–C–Mn 98 to 180°). That count leaves out Ga.", "The formation energy is relative to bcc Nb, antiferromagnetic δ-Mn (lower in r²SCAN than its usual form), α-Ga and graphite."]}, "run_times": {"relaxation_and_ground_state": ["The learned potential PET-OMat, first guess at the structure, which DFT may not use (8 atoms): 6 s on 4 vCPUs (AMD EPYC).", "r²SCAN single point, 9 runs: from 8 s (8 atoms, 432 k-points, light settings) to 21 s (8 atoms, 576 k-points, spin-polarised, light settings) on 4 vCPUs (AMD EPYC), summing to 2.2 min.", "r²SCAN single point, 17 runs (spin-polarised): from 9 s (16 atoms, 225 k-points, light settings) to 54 s (32 atoms, 144 k-points, light settings) on 16 vCPUs (AMD EPYC), summing to 6.6 min.", "r²SCAN relaxation, 6 runs (spin-polarised): from 11 s (8 atoms, 432 k-points, 6 steps) to 55 s (16 atoms, 512 k-points, 5 steps) on 16 vCPUs (AMD EPYC), summing to 3.6 min.", "r²SCAN single point with band energies (8 atoms, 972 k-points, bands at 259 k-points, spin-polarised): 15 s on 16 vCPUs (AMD EPYC).", "Together these used 2.9 vCPU-hours."]}}